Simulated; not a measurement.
{"formula": "Y5Ir2Au", "space_group": "I4/mcm", "property": "Bader charges", "method": {"name": "r²SCAN, with Bader's analysis of the density", "program": "our DFT code", "known_error": "In our tests on over 100 crystals, our DFT code's and VASP's mean charges of an element differed by 0.01 e in the median, and by about 0.3 e at most, in perchlorates, where our DFT code's match a calculation with all the electrons."}, "notes": ["Sites are numbered by element in the order of the structure's list, and are given only where an element's atoms differ by 0.05 e or more.", "A Bader charge is not an oxidation state: in a salt it's usually smaller, and in an alloy it also counts how the atoms share the space.", "Our own script averages the atoms' charges, and gives any maximum of the density on a bond between two like atoms of a non-metal or metalloid to those atoms.", "Electrons between the atoms, as in an electride, count as an atom's unless the density has a maximum there.", "The values leave out spin–orbit coupling."], "structure": {"cell": {"a": 7.612, "c": 13.506}, "sites": [["Y", "4c", 0, 0, 0], ["Y", "16l", 0.1644, 0.6644, 0.1379], ["Ir", "8h", 0.3637, 0.8637, 0], ["Au", "4a", 0, 0, 0.25]], "relaxed_in": "r²SCAN", "starting_structure": "a calculated one from the Alexandria database"}, "values": {"mean_charges_e": {"Y": 1.49, "Ir": -2.47, "Au": -2.48}, "charges_of_unlike_sites_e": {"Y1": 1.53, "Y2": 1.47}, "mean_basin_volumes_Å3": {"Y": 18.0, "Ir": 32.5, "Au": 40.8}}, "ground_state": {"method": "r²SCAN", "program": "our DFT code", "energy_above_hull_meV_per_atom": 2, "magnetic_order": "none"}, "run_times": {"this_property": ["Our DFT code, r²SCAN single point with Bader charges (16 atoms, 245 k-points): 46 s on 4 vCPUs (AMD EPYC)."]}}